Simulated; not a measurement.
{"formula": "Co2PaReO8", "space_group": "Cmmm", "property": "refractive index and optical absorption", "method": {"name": "r²SCAN+U by independent particles, moved to HSE06's gap, without excitons, local fields, phonons or spin–orbit coupling", "program": "dft", "known_error": "We have no test on magnets, and in our tests on 54 other crystals with direct gaps over 1.2 eV, it missed the refractive index measured below the gap by 3% on average."}, "notes": ["Spin–orbit coupling, which is left out, narrows the band gap by an estimated 0.15 eV, and may move the onsets by as much.", "The onsets share the error of HSE06's gap. In our tests on 44 magnetic insulators of 3d metals, HSE06 missed the measured gap, mostly an edge of absorption, by 0.7 eV on average, and was usually too wide.", "The remaining notes are on the crystal's structure and ground state.", "Few compounds of Pa have been made, so a missing competing phase is likelier than usual.", "In our tests on oxides, the gap in r²SCAN with a U missed measured ones by 0.5 eV on average, and was about as often too wide as too narrow.", "With spin–orbit coupling a gap in r²SCAN+U is usually too narrow, so it needn't be nearer the real one than the gap without.", "r²SCAN+U can choose the wrong magnetic order, or give one to a crystal that really has none."], "structure": {"cell": {"a": 6.523, "b": 6.635, "c": 6.563}, "sites": [["Co", "4k", 0, 0, 0.2621], ["Pa", "2b", 0.5, 0, 0], ["Re", "2c", 0.5, 0, 0.5], ["O", "4g", 0.1936, 0, 0], ["O", "4h", 0.2175, 0, 0.5], ["O", "8n", 0, 0.3072, 0.2871]], "relaxed_in": "r²SCAN+U (U = 2.3 eV on Co)", "starting_structure": "a calculated one from the Alexandria database"}, "values": {"refractive_index_at_long_wavelengths": 2.56, "electronic_permittivity": 6.53, "refractive_index_at_589_nm": 2.93, "refractive_index_at_589_nm_by_polarisation": {"along a": 3.02, "along b": 2.7, "along c": 3.04}, "birefringence_at_long_wavelengths": 0.317, "birefringence_at_589_nm": 0.348, "abbe_number": null, "onset_of_direct_absorption_at_1_per_μm_eV": 2.33, "onset_above_band_gap_eV": 0.05, "onset_of_direct_absorption_at_10_per_μm_eV": 2.46, "direct_absorption_at_589_nm_per_μm": 0, "efficiency_of_an_ideal_solar_cell_0.5_μm_thick_by_direct_absorption_percent": 15.6}, "ground_state": {"method": "r²SCAN+U", "program": "dft", "energy_above_hull_meV_per_atom": 48, "magnetic_order": "antiferromagnetic"}, "notes_on_the_results": {"notes": ["Every transition is moved up by 0.71 eV, which makes the least direct gap 2.29 eV, as in HSE06. That is also its band gap, to within 0.02 eV.", "The transition across r²SCAN+U's least direct gap, at Γ, is forbidden or nearly so: its Kane energy 2|p|²/m is under 0.01 eV. The first transition at that point whose mean Kane energy is 1 eV or more lies 1.42 eV higher.", "Some polarisation reaches 1 per μm at 2.32 eV, and at 2.47 eV all of them do, a spread of 0.16 eV. By axis, it is first reached at 2.47 eV along a, 2.41 eV along b and 2.32 eV along c.", "Up to 9 eV, the mean ε₂, smoothed by 0.1 eV, has peaks of 7.2 at 3.5 eV, 6.8 at 4.7 eV and 3.8 at 7.1 eV.", "The mean index rises by 0.3437 from 656 to 486 nm, for an Abbe number of 5.6, which doesn't count, since the crystal absorbs at or near those wavelengths.", "Sunlight (AM1.5G) offers 9.3 mA/cm² above the band gap of 2.28 eV, of which a film 500 nm thick on a mirror, with no reflection at its front, absorbs 8.5. With only the radiative loss of a perfect absorber with that gap, a film's efficiency would be 15.6%.", "In a magnet one shift for all transitions is crude, and those within an ion's own shell, which colour many such crystals, are missing. If p, d or f levels of Pa and Re form a band edge, spin–orbit coupling mixes them, which can brighten a weak or forbidden transition, though not one that parity forbids, and can shrink the spread between polarisations. r²SCAN+U misplaces the f levels of Pa, so the transitions from or to them are unreliable."]}, "run_times": {"this_property": ["HSE06 single point with band energies (12 atoms, 64 k-points, bands at 5 k-points, spin-polarised): 5.2 min on 16 vCPUs (Intel Xeon).", "r²SCAN+U single point with independent-particle optics, 2 runs (12 atoms, 256 k-points, spin-polarised): 3.5 min (1 k-point for the optics, 44 empty bands) and 30 min (60 empty bands, k·p interpolation between the k-points) on 4 vCPUs (Intel Xeon).", "Together these used 3.6 vCPU-hours."]}}